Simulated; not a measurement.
{"subject": "Segregation of Hf to the coincidence interface of Cu(111) with bcc Ta(110)", "series": ["Guests at the coincidence interface of Cu(111) with bcc Ta(110), in which the guest changes", "Hf at the interfaces of Cu (fcc), in which the other material or the faces that meet changes"], "method": "Plane-wave PAW r²SCAN, at a cutoff of 450 eV, with no spin–orbit coupling, zero-point energy or entropy. The periodic cell has 138 sites and one guest for every 0.78 nm² of the interface, 8.8 Å from its images. Its size is fixed, and its second interface, whose atoms are held, is 14.7 Å away across the Cu. The learned potential PET-MAD proposed forms at the interface from 43 starts. r²SCAN relaxed 7 of those forms, mostly the likeliest to be lowest. The perfect crystal, in a cell of 108 sites, was searched likewise. The starts had the guest both on sites and in holes, and an atom that it replaces goes to the perfect crystal. A guest beside a vacancy wasn't tried, and a large one may lie lower there. Nor was it tried on the sites of the Ta or inside that, where it may lie lower. Relaxations ran to 0.015 eV/Å, looser than the program's default, on 5 k-points with a Gaussian smearing of 0.25 eV. Each energy is a single point on 31 k-points, at a smearing of 0.15 eV, with a search for lower electronic states, extrapolated to no smearing. In those the program solves a few k-points and interpolates to the rest, which isn't its default, and the search's trials take a coarser mesh. The other cells' meshes are about as dense. The other methods are such single points on r²SCAN's lowest structures, scaled to their own volume of Cu: PBEsol (360 eV, lengths × 0.9964) and RPBE (360 eV, lengths × 1.0269). Neighbours are an element's atoms up to 1.25 times as far as its nearest. A segregation energy is a form's energy less that of the guest's lowest form in the perfect crystal, so a negative one means that the interface binds it. Whether the guest would dissolve or precipitate isn't tested.", "known_errors": "In our tests on 6 cases at interfaces, twice the area moved the lowest segregation energy by 0.04 eV on average (8% of the mean size, and at most 0.11 eV), and the change in the work of separation by 0.07 eV on average (8% of the mean size, and at most 0.18 eV). Harder searches on other potentials found a form over 0.05 eV lower, in the bulk or at the interface, in none of 20 random cases, and on the faces in 4 of 20. None of those tests had a compound wire or SiO2. ", "lab_check": "Too few measurements could be compared to pass or fail our segregation energies at interfaces. Against the only one, a loosely measured enthalpy at Al's interface with Al₂O₃, r²SCAN bound the guest too weakly, by 57% of the measured size.", "clean_interface": {"method": "r²SCAN", "surface_cells_of_wire_and_partner": [14, 10], "angle_between_their_shortest_lattice_vectors_deg": 10.2, "wire_strain_percent": 0, "partner_principal_strains_percent": [3.1, -2.7], "wire_thickness_A": 14.7, "partner_thickness_A": 9.2, "wire_atoms_in_a_full_layer": 14, "wire_atoms_added_at_the_interface": 0, "wires_outer_layers": [{"atoms": 14, "spacing_from_the_partners_first_layer_A": 2.31}], "pairs_across_the_interface": {"Cu-Ta": {"shortest_A": 2.53, "within_3.62_A": {"pairs_per_nm2": 58.1, "mean_A": 2.99}}}, "work_of_separation_J_m2": 3.49, "work_of_parting_one_layer_within_the_wire_J_m2": 3.08, "found_by": "learned potentials' searches over translations and the number of the wire's atoms, with the lowest forms relaxed in r²SCAN. The orientation and termination were chosen, and the interface was kept sharp."}, "in_the_perfect_crystal": [{"form": "in place of Cu", "r²SCAN": {"site_without_the_guest": {"neighbours": "12 Cu at a mean 2.53 Å", "Voronoi_volume_A3": 11.4}, "guest_to_neighbours_A": {"Cu": [2.62, 2.62, 2.62, 2.62, 2.62, 2.62, 2.62, 2.62, 2.62, 2.62, 2.62, 2.62]}, "guest_Voronoi_volume_A3": 12.7, "largest_move_of_the_host_A": 0.09, "guest_Bader_charge_e": 1.55}}], "at_the_interface": [{"form": "in place of Cu, 3.1 Å from the plane", "such_places_per_nm2": 1.29, "r²SCAN": {"site_without_the_guest": {"neighbours": "12 Cu at a mean 2.56 Å", "Voronoi_volume_A3": 11.8}, "guest_to_neighbours_A": {"Cu": [2.59, 2.6, 2.61, 2.62, 2.63, 2.63, 2.63, 2.7, 2.7, 2.7, 2.71, 2.74]}, "guest_Voronoi_volume_A3": 13.2, "largest_move_of_the_host_A": 0.17, "guest_Bader_charge_e": 1.54, "segregation_energy_eV": -0.38}}, {"form": "in place of Cu, 3.2 Å from the plane", "such_places_per_nm2": 1.29, "r²SCAN": {"site_without_the_guest": {"neighbours": "12 Cu at a mean 2.56 Å", "Voronoi_volume_A3": 11.8}, "guest_to_neighbours_A": {"Cu": [2.6, 2.61, 2.62, 2.62, 2.62, 2.63, 2.63, 2.68, 2.69, 2.71, 2.73, 2.74]}, "guest_Voronoi_volume_A3": 13.2, "largest_move_of_the_host_A": 0.27, "guest_Bader_charge_e": 1.55, "segregation_energy_eV": -0.36}}, {"form": "in place of Cu, 1.0 Å from the plane", "such_places_per_nm2": 1.29, "r²SCAN": {"site_without_the_guest": {"neighbours": "9 Cu at a mean 2.60 Å and 4 Ta at a mean 2.97 Å", "Voronoi_volume_A3": 13.2}, "guest_to_neighbours_A": {"Cu": [2.6, 2.61, 2.61, 2.62, 2.64, 2.66, 2.74, 2.74, 2.75], "Ta": [2.78, 3.14, 3.21, 3.28]}, "guest_Voronoi_volume_A3": 14.5, "largest_move_of_the_host_A": 0.19, "guest_Bader_charge_e": 1.37, "segregation_energy_eV": -0.31}}, {"form": "in place of Cu, 1.0 Å from the plane (the roomiest site)", "such_places_per_nm2": 1.29, "r²SCAN": {"site_without_the_guest": {"neighbours": "9 Cu at a mean 2.60 Å and 4 Ta at a mean 2.98 Å", "Voronoi_volume_A3": 13.2}, "guest_to_neighbours_A": {"Cu": [2.6, 2.6, 2.61, 2.62, 2.66, 2.69, 2.71, 2.72, 2.75], "Ta": [2.79, 3.12, 3.18, 3.31]}, "guest_Voronoi_volume_A3": 14.5, "largest_move_of_the_host_A": 0.19, "guest_Bader_charge_e": 1.36, "segregation_energy_eV": -0.28}}, {"form": "in place of Cu, 1.0 Å from the plane", "such_places_per_nm2": 1.29, "r²SCAN": {"site_without_the_guest": {"neighbours": "9 Cu at a mean 2.58 Å and 3 Ta at a mean 2.84 Å", "Voronoi_volume_A3": 12.9}, "guest_to_neighbours_A": {"Cu": [2.6, 2.6, 2.61, 2.61, 2.62, 2.64, 2.72, 2.77, 2.79], "Ta": [2.81, 3.05, 3.16, 3.46]}, "guest_Voronoi_volume_A3": 14.4, "largest_move_of_the_host_A": 0.29, "guest_Bader_charge_e": 1.36, "segregation_energy_eV": -0.24}}, {"form": "in place of Cu, 1.0 Å from the plane", "such_places_per_nm2": 1.29, "r²SCAN": {"site_without_the_guest": {"neighbours": "9 Cu at a mean 2.58 Å and 3 Ta at a mean 2.84 Å", "Voronoi_volume_A3": 13.0}, "guest_to_neighbours_A": {"Cu": [2.6, 2.6, 2.61, 2.61, 2.64, 2.68, 2.69, 2.76, 2.78], "Ta": [2.82, 3.03, 3.15, 3.48]}, "guest_Voronoi_volume_A3": 14.4, "largest_move_of_the_host_A": 0.27, "guest_Bader_charge_e": 1.35, "segregation_energy_eV": -0.23}}, {"form": "in place of Cu, 3.4 Å from the plane (the tightest site)", "such_places_per_nm2": 1.29, "r²SCAN": {"site_without_the_guest": {"neighbours": "12 Cu at a mean 2.52 Å", "Voronoi_volume_A3": 11.2}, "guest_to_neighbours_A": {"Cu": [2.59, 2.6, 2.6, 2.6, 2.61, 2.61, 2.61, 2.61, 2.61, 2.62, 2.62, 2.65]}, "guest_Voronoi_volume_A3": 12.6, "largest_move_of_the_host_A": 0.32, "guest_Bader_charge_e": 1.52, "segregation_energy_eV": 0.06}}], "lowest_form": {"segregation_energy_eV": {"r²SCAN": -0.38, "PBEsol": -0.38, "RPBE": -0.42}, "agreement": "The methods agree on the sign. In r²SCAN, PBEsol and RPBE the interface binds the guest. They span 0.04 eV, or 10% of the largest."}, "cohesion": {"method": "The cell is parted between its two materials by 13 Å of vacuum, with a dipole correction, and relaxed. The change in the work of separation is the guest's energy on the faces less that in its lowest form at the interface (Rice and Wang's measure), so a positive one strengthens it and a negative one embrittles it. This is ideal brittle parting, with no plasticity, and it matters only as far as the guest gathers there. r²SCAN relaxed 3 of the potential's forms on the faces. The two materials stay joined at the cell's second interface.", "lab_check": "This sort missed its lab check, of the sign of a guest's effect on adhesion. With the guest in the lowest form that counted on either face, r²SCAN (in some cases r²SCAN+rVV10) had the right sign in 12 of 13 cases where it lowers a measured adhesion, and in 6 of 11 where it raises one (3 of 11 before we found values on oxides' faces unsound, and stopped counting them). With the guest kept on the wire's face those were 9 of 13 and 9 of 11. Most of the measurements are loose, and a bare face can be far more reactive than a real one.", "doubts": ["Some of these results are doubtful; see the notes after them."], "with_the_guest_on_the_face_of_the_wire": {"form": "in place of Cu, 1.8 Å beneath the outermost plane of the face of Cu", "r²SCAN": {"site_without_the_guest": {"neighbours": "12 Cu at a mean 2.52 Å", "Voronoi_volume_A3": 11.3}, "guest_to_neighbours_A": {"Cu": [2.59, 2.59, 2.59, 2.61, 2.61, 2.61, 2.61, 2.62, 2.62, 2.72, 2.72, 2.73]}, "guest_Voronoi_volume_A3": 12.9, "largest_move_of_the_host_A": 0.32, "guest_Bader_charge_e": 1.57, "change_in_work_function_eV": -0.02, "segregation_energy_eV": -0.17}, "change_in_work_of_separation_eV_per_guest": {"r²SCAN": 0.2, "PBEsol": 0.2, "RPBE": 0.27}, "at_this_coverage": {"r²SCAN": {"J_m2": 0.04, "percent_of_the_clean_work": 1.2}}, "agreement": "The methods agree on the sign. In r²SCAN, PBEsol and RPBE it raises the work of separation of the interface. They span 0.07 eV, or 26% of the largest."}, "with_the_guest_on_the_face_of_the_other_material": {"form": "added, 2.0 Å beyond the outermost plane of the face of Ta", "r²SCAN": {"guest_to_neighbours_A": {"Ta": [2.71, 2.71, 3.01, 3.01]}, "largest_move_of_the_host_A": 0.07, "guest_Bader_charge_e": 0.31, "change_in_work_function_eV": -1.02, "segregation_energy_eV": 0.61}, "change_in_work_of_separation_eV_per_guest": {"r²SCAN": 0.99, "PBEsol": 1.1}, "at_this_coverage": {"r²SCAN": {"J_m2": 0.2, "percent_of_the_clean_work": 5.9}}}, "notes_on_the_results": {"doubts": ["The clean Cu parts more easily within itself, so this isn't where the joint would break, and its own atoms may also gain by staying on the other face."]}}, "structure": {"about": "The lowest form at the interface, relaxed in r²SCAN, in Å, from the guest outwards. The interface is normal to z.", "cell": [[7.585, 4.379, 0.0], [-2.528, 8.758, 0.0], [0.913, 1.747, 23.986]], "atoms": "Hf 0.00 0.00 0.00; Cu -1.32 -2.22 -0.12; Cu 1.35 -2.21 -0.26; Cu 1.30 2.25 -0.14; Cu -1.29 2.27 -0.28; Cu -2.62 0.03 -0.17; Cu -0.21 1.45 2.18; Cu 2.63 0.04 -0.13; Cu -1.45 -0.82 2.12; Cu -0.01 -1.45 -2.28; Cu 1.28 0.78 -2.25; Cu 1.55 -0.63 2.14; Cu -1.28 0.77 -2.29; Cu 0.19 -2.73 1.92; Cu -2.60 1.58 1.79; Cu 2.57 1.56 2.00; Cu -2.53 -1.41 -2.23; Cu 2.53 -1.39 -2.29; Cu 0.02 2.94 -2.32; Cu 1.12 3.59 1.97; Cu 0.00 -4.28 -0.31; Cu -1.28 3.76 1.64; Cu 2.64 -2.95 1.67; Cu -3.79 -2.15 -0.13; Ta 0.11 -0.84 4.28; Cu -3.88 -0.63 1.94; Cu 0.04 4.37 -0.34; Cu -2.54 -3.01 1.97; Cu 3.84 -2.16 -0.32; Cu -3.80 2.27 -0.27; Cu 3.96 -0.83 1.84; Cu -1.27 -3.60 -2.31; Cu 3.79 0.79 -2.25; Cu 1.28 -3.61 -2.35; Cu -3.80 0.78 -2.29; Cu 2.53 2.97 -2.25; Cu 1.24 -0.68 -4.32; Cu -2.52 2.98 -2.33; Cu -1.28 -0.68 -4.32; Cu -0.01 1.51 -4.36; Ta 1.18 1.79 4.30; Ta -2.14 0.88 4.23; Cu -2.49 -4.37 -0.23; Cu 2.50 4.43 -0.20; Cu 2.51 1.52 -4.32; Cu -0.01 -2.88 -4.37; Cu -2.54 1.53 -4.38; Ta 3.42 0.05 4.23; Cu -1.14 -4.98 1.85; Ta 2.38 -2.57 4.17; Ta -0.92 -3.45 4.20; Ta -1.12 3.52 4.16; Ta -3.19 -1.72 4.27; Cu -2.55 -2.86 -4.31; Cu -3.80 -0.67 -4.32; Cu 3.78 -0.67 -4.34; Cu 2.54 -2.86 -4.38; Cu 1.29 5.16 -2.35; Cu 1.27 3.71 -4.38; Cu -1.25 3.71 -4.39; Cu -0.03 0.06 -6.39; Ta 2.16 4.43 4.22; Cu 2.54 5.83 1.86; Ta -4.41 2.68 4.17; Ta -0.50 1.35 6.54; Cu -2.51 -5.77 -2.34; Ta 1.77 -0.42 6.53; Cu -1.25 -5.04 -4.39; Cu 2.49 0.05 -6.35; Cu -1.29 -2.14 -6.36; Ta -1.51 -1.28 6.55; Cu 1.26 -2.14 -6.39; Cu -5.04 1.53 -4.39; Cu -2.55 0.09 -6.38; Cu 1.25 2.26 -6.43; Cu -1.27 2.28 -6.44; Ta 0.76 -3.04 6.47; Ta 2.78 2.23 6.55; Ta -3.79 0.47 6.51; Ta 0.51 3.98 6.49; Ta -2.77 3.09 6.46; Cu -3.83 -2.12 -6.35; Cu 3.80 -2.12 -6.44; Cu 0.01 -4.32 -6.46; Cu 0.01 4.45 -6.46; Cu -3.79 2.28 -6.49; Ta 4.05 -2.15 6.47; Ta -2.52 -3.91 6.51; Cu -2.54 -4.32 -6.39; Cu 2.53 4.47 -6.46; Cu -0.02 -1.44 -8.39; Cu 1.26 0.78 -8.43; Cu -1.29 0.83 -8.44; Cu -2.57 -1.36 -8.35; Ta 0.13 -0.84 8.85; Cu 2.49 -1.40 -8.43; Cu -0.01 2.99 -8.53; Ta 1.14 1.79 8.86; Ta -2.14 0.90 8.84; Cu -1.30 -3.61 -8.45; Cu 1.24 -3.57 -8.54; Cu 2.53 3.02 -8.49; Cu -3.79 0.85 -8.57; Ta 3.42 0.02 8.83; Ta 2.41 -2.60 8.78; Cu -2.54 3.03 -8.61; Ta -0.87 -3.47 8.80; Ta -1.14 3.53 8.78; Ta -3.15 -1.73 8.87; Cu -3.85 -3.58 -8.35; Cu 1.24 5.18 -8.55; Ta 2.16 4.41 8.81; Ta -4.41 2.66 8.78; Cu -1.27 -0.72 -10.32; Cu 0.07 1.43 -10.50; Cu 1.16 -0.72 -10.52; Cu -2.57 -5.78 -8.53; Cu 2.54 1.59 -10.52; Cu -2.64 -2.79 -10.31; Cu -0.19 -2.94 -10.61; Cu -2.36 1.63 -10.70; Cu 3.64 -0.54 -10.47; Cu 2.47 -2.74 -10.61; Cu -3.66 -0.55 -10.63; Ta -0.51 1.38 11.16; Ta 1.80 -0.42 11.11; Cu 1.28 3.64 -10.62; Ta -1.48 -1.31 11.17; Cu -1.18 3.83 -10.69; Ta 0.78 -3.04 11.06; Ta 2.78 2.20 11.14; Ta -3.81 0.46 11.10; Ta 0.50 4.00 11.09; Ta -2.79 3.09 11.06; Cu -1.48 -5.11 -10.70; Cu -5.17 1.46 -10.69; Ta 4.06 -2.16 11.08; Ta -2.50 -3.94 11.11"}, "run_times": ["relaxations with the learned potential PET-MAD, which propose the guest's sites, 3 runs (108 to 138 atoms): 149 to 233 s each on 16 vCPUs (AMD EPYC, Intel Xeon).", "r²SCAN relaxation, 13 runs (108 to 138 atoms): 95 to 1,096 s each on 8 vCPUs (AMD EPYC, Intel Xeon).", "r²SCAN single point, with a search for lower electronic states, in the DFT code, 9 runs (108 to 138 atoms): 354 to 2,674 s each on 16 vCPUs (AMD EPYC, Intel Xeon).", "PBEsol stresses of the perfect crystal, for its lattice, in the DFT code (1 atoms): 4 s on 16 vCPUs (AMD EPYC).", "PBEsol single point, with a search for lower electronic states, in the DFT code, 2 runs (108 atoms): 319 to 336 s each on 8 vCPUs (AMD EPYC).", "RPBE stresses of the perfect crystal, for its lattice, in the DFT code (1 atoms): 5 s on 16 vCPUs (AMD EPYC).", "RPBE single point, with a search for lower electronic states, in the DFT code, 2 runs (108 atoms): 373 to 466 s each on 8 vCPUs (AMD EPYC).", "r²SCAN single point, with a search for lower electronic states, in the DFT code (138 atoms): 59 s on one H200.", "PBEsol single point, with a search for lower electronic states, in the DFT code, 5 runs (138 to 139 atoms): 29 to 39 s each on one H100.", "RPBE single point, with a search for lower electronic states, in the DFT code, 4 runs (138 to 139 atoms): 28 to 39 s each on one H100.", "r²SCAN relaxation (138 atoms): 17 s on one H200.", "r²SCAN relaxation, 4 runs (138 to 139 atoms): 15 to 21 s each on one H100.", "r²SCAN single point, with a search for lower electronic states, in the DFT code, 4 runs (138 to 139 atoms): 87 to 105 s each on one H100.", "RPBE single point, with a search for lower electronic states, in the DFT code (138 atoms): 44 s on one H200."]}